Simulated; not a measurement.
{"formula": "CoSO4", "space_group": "F-43m", "property": "effective masses", "method": {"name": "r²SCAN+U without spin–orbit coupling or phonons, as the bare bands' conductivity masses, averaged over each edge's carriers at 300 K", "program": "The DFT code and BoltzTraP2 26.3.1"}, "notes": ["The distance to the next band is the least at one k-point, among the states within 0.1 eV of the edge.", "The masses are averaged over magnetic domains.", "The moments are held in their order, which a real crystal may have lost at 300 K. Another order, even of nearly the same energy, can halve or double a heavy mass.", "These masses can depend strongly on the U, and with the same U two codes differed by a quarter in one of our tests. Real carriers in such a crystal may hop as small polarons, which are left out.", "The remaining notes are on the crystal's structure and ground state.", "In our tests on oxides, the gap in r²SCAN with a U missed measured ones by 0.5 eV on average, and was about as often too wide as too narrow.", "r²SCAN+U can choose the wrong magnetic order, or give one to a crystal that really has none."], "caution": "Some of these results are doubtful; see the notes after them.", "values": {"electron_mass_mₑ": 4.8, "electron_density_of_states_mass_mₑ": 8.2, "effective_density_of_conduction_states_at_300_K_per_cm3": 5.9e+20, "distance_to_the_next_conduction_band_of_its_spin_eV": 0.0, "hole_mass_mₑ": 3.2, "hole_density_of_states_mass_mₑ": 3.6, "effective_density_of_valence_states_at_300_K_per_cm3": 1.7e+20, "distance_to_the_next_valence_band_of_its_spin_eV": 0.2}, "structure": {"cell": {"a": 7.859}, "sites": [["Co", "4a", 0, 0, 0], ["S", "4c", 0.25, 0.25, 0.25], ["O", "16e", 0.1424, 0.1424, 0.1424]], "relaxed_in": "r²SCAN+U (U = 2.3 eV on Co)", "starting_structure": "a calculated one from the Open Quantum Materials Database"}, "ground_state": {"method": "r²SCAN+U", "program": "dft", "energy_above_hull_meV_per_atom": 131, "magnetic_order": "antiferromagnetic"}, "notes_on_the_results": {"notes": ["The magnetic cell is twice as large as the crystal's primitive cell. That folds the bands, so the next band can be the same one, brought from another wavevector.", "The remaining notes are on the crystal's structure and ground state.", "The crystal lies 131 meV per atom above another structure of this formula, one from the Materials Project in space group Cmcm."], "on_the_method": {"known_error": "We have no test on magnets or on bands as narrow as its electrons' and holes', whose masses depend strongly on the functional and the U, and whose real carriers often hop as small polarons."}}, "run_times": {"this_property": ["r²SCAN+U single point with band energies, 5 runs (12 atoms, 216 k-points, spin-polarised): from 22 s (bands at 32 k-points) to 73 s (bands at 320 k-points) on 16 vCPUs (Intel Xeon), summing to 3.8 min.", "BoltzTraP2, band interpolation and Boltzmann transport (12 atoms, 10 bands, 338 irreducible k-points): 9 s on 4 vCPUs (AMD EPYC).", "Together these used 62 vCPU-minutes."]}}